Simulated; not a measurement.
{"formula": "Ca3P2", "space_group": "C2/m", "property": "Seebeck coefficient against doping and temperature", "of": {"carriers": "electrons"}, "method": {"name": "Boltzmann equation at a constant relaxation time, on HSE06's bands with spin–orbit coupling, as our own script fitted them to its levels and r²SCAN's", "program": "The DFT code and BoltzTraP2 26.3.1", "known_error": "In our only tests with gaps over 1 eV in r²SCAN, on three oxides and TiCoSb, whose gaps reach 2.2 eV, it fell short of all 14 measured coefficients, typically by a third. Our checks add no k-points between the lines that a note describes, so a value can occasionally be off by several times what they show, above all where many bands cross near an edge, as in a supercell."}, "notes": ["Each mass is that of one parabolic band with as many electrons and the same conductivity or Seebeck coefficient.", "The values without an axis are for grains of all orientations side by side. In so low a symmetry the axes are the conductivity's principal ones, which are found anew at each doping and temperature.", "While one sign of carrier conducts, the coefficient depends on how the relaxation time changes with energy, and not on its length. The second set of values has scattering in proportion to the density of states, which in doped crystals missed measurements by more, nearly always falling short, and sometimes had the wrong sign.", "Doping only moves the Fermi level in the static crystal's bands, which is crude at 10²¹ per cm³. Phonon drag and polarons are left out, and whether the crystal can be so doped or so heated isn't calculated.", "The remaining notes are on the crystal's structure and ground state.", "The gap in r²SCAN+rVV10 is typically 20 to 30% too narrow, by our tests."], "caution": "Some of these results are doubtful; see the notes after them.", "structure": {"cell": {"a": 16.991, "b": 4.459, "c": 10.763, "beta": 98.31}, "sites": [["Ca", "2a", 0, 0, 0], ["Ca", "4i", 0.0278, 0, 0.6596], ["Ca", "4i", 0.2945, 0, 0.3728], ["Ca", "4i", 0.3265, 0, 0.0271], ["Ca", "4i", 0.3705, 0, 0.712], ["P", "4i", 0.1395, 0, 0.4831], ["P", "4i", 0.182, 0, 0.1369], ["P", "4i", 0.4666, 0, 0.186]], "relaxed_in": "r²SCAN+rVV10", "starting_structure": "a calculated one from the Open Quantum Materials Database"}, "values": {"net_doping_per_cm3": [1e+18, 1e+19, 1e+20, 1e+21], "seebeck_coefficient_microvolt_per_K": {"300 K": [-640, -443, -254, -93], "600 K": [-731, -533, -336, -149], "900 K": [-771, -573, -375, -180]}, "seebeck_coefficient_with_scattering_by_density_of_states_microvolt_per_K": {"300 K": [-554, -358, -178, -65], "600 K": [-677, -479, -286, -121], "900 K": [-735, -536, -340, -157]}, "seebeck_coefficient_by_axis_microvolt_per_K": {"best conducting": {"300 K": [-658, -460, -268, -96], "600 K": [-736, -537, -340, -147], "900 K": [-769, -571, -373, -175]}, "second": {"300 K": [-619, -422, -234, -82], "600 K": [-715, -517, -321, -140], "900 K": [-760, -562, -365, -173]}, "third": {"300 K": [-631, -434, -248, -112], "600 K": [-752, -554, -358, -180], "900 K": [-801, -603, -405, -212]}}, "conductivity_over_relaxation_time_1e18_per_ohm_m_s": {"300 K": [0.021, 0.21, 2.0, 17], "600 K": [0.018, 0.18, 1.8, 16], "900 K": [0.016, 0.16, 1.6, 15]}, "conductivity_over_relaxation_time_by_axis_1e18_per_ohm_m_s": {"best conducting": {"300 K": [0.033, 0.33, 3.3, 31], "600 K": [0.03, 0.3, 3.0, 28], "900 K": [0.027, 0.27, 2.7, 26]}, "second": {"300 K": [0.024, 0.23, 2.2, 15], "600 K": [0.017, 0.17, 1.6, 14], "900 K": [0.014, 0.14, 1.4, 13]}, "third": {"300 K": [0.0073, 0.072, 0.67, 5.7], "600 K": [0.0063, 0.063, 0.63, 6.3], "900 K": [0.0065, 0.065, 0.65, 6.6]}}, "fermi_level_above_the_conduction_band_bottom_eV": {"300 K": [-0.12, -0.06, 0.0, 0.1], "600 K": [-0.31, -0.19, -0.07, 0.08], "900 K": [-0.52, -0.34, -0.16, 0.05]}, "conductivity_mass_in_electron_masses": {"300 K": [1.3, 1.3, 1.4, 1.6], "600 K": [1.6, 1.6, 1.6, 1.7], "900 K": [1.8, 1.8, 1.8, 1.9]}, "seebeck_mass_in_electron_masses": {"300 K": [3.1, 3.1, 3.2, 3.3], "600 K": [3.1, 3.1, 3.1, 3.0], "900 K": [2.9, 2.9, 2.8, 2.7]}, "highest_power_factor_over_relaxation_time_1e10_W_per_m_K2_s": {"300 K": 17, "600 K": 36, "900 K": 49}, "doping_at_that_power_factor_per_cm3": {"300 K": 4e+20, "600 K": 8e+20, "900 K": 1e+21}, "seebeck_coefficient_at_that_power_factor_microvolt_per_K": {"300 K": -150, "600 K": -164, "900 K": -180}, "gap_of_these_bands_eV": 2.42}, "ground_state": {"method": "r²SCAN+rVV10", "program": "dft", "energy_above_hull_meV_per_atom": 0, "magnetic_order": "none"}, "notes_on_the_results": {"notes": ["The bands are r²SCAN's, corrected by a fit to HSE06's own levels at 48 k-points. Near the edges the fit misses a point that is left out of it by about 9 meV, on average.", "The bands have a gap of 2.42 eV, against a gap of 2.04 eV in r²SCAN with spin–orbit coupling.", "Within 0.3 eV of their bottom, the conduction bands have minima at the zone-boundary point k = (0.5, 0.5, −0.5) (2 valleys), at the zone-boundary point k = (1, 0, 0) (one valley, 0.03 eV higher), at a point near k = (0.87, 0.42, −0.14) (2 valleys, 0.04 eV higher), at a point near k = (0.82, 0.44, 0.14) (4 valleys, 0.09 eV higher) and further off at other points. Here k is in the reciprocal axes of the conventional cell. Valleys with a barrier of under 15 meV between them count as one. Where two bands cross, the interpolation can make the crossing look like a valley.", "The sums count the calculated bands' states within 1.2 eV of the band edges, with BoltzTraP2's limit on the Fermi function's argument (fd._FD_XMAX) set to 60. For the second set, our script finds the mean squared velocity at each energy in bins of 0.005 meV, on up to eight randomly shifted k-meshes.", "BoltzTraP2 interpolated the bands from 1,624 k-points that symmetry leaves distinct, and misses further points near the edges by about 1 meV. The crystal's lattice planes lie up to 10.7 Å apart, so each k-point near a band edge was put on a line of 16 across the zone, at right angles to those planes. As a check, the sums were repeated with lines of half as many, and with a Fourier series that is smoother from one line to the next, each time with other random shifts. That changes the given tables of Seebeck coefficients and conductivities by 1% or less, with a coefficient's size taken as at least 86 μV/K and at most 500.", "The highest power factor is sought among the dopings of 10¹⁷ to 10²¹ per cm³ that give the coefficient the carriers' own sign, and leave the Fermi level within 0.5 eV of the gap. At 900 K it is still rising at one of those limits."]}, "run_times": {"this_property": ["r²SCAN single point (15 atoms, 30 k-points): 10 s on 4 vCPUs (AMD EPYC).", "r²SCAN single point (15 atoms, 108 k-points): 9 s on 16 vCPUs (AMD EPYC).", "r²SCAN single point with band energies, 2 runs (15 atoms, 30 k-points): 9 s (bands at 44 k-points) and 12 s (bands at 63 k-points) on 16 vCPUs (AMD EPYC).", "r²SCAN single point with band energies (15 atoms, 30 k-points, bands at 10 k-points): 14 s on 4 vCPUs (AMD EPYC).", "r²SCAN+SOC single point with band energies, 7 runs (15 atoms, 30 k-points): from 13 s (bands at 6 k-points) to 55 s (bands at 109 k-points) on 16 vCPUs (AMD EPYC), summing to 4.5 min.", "Gaussian-process model of a hybrid's correction to the bands, 4 runs: 2 to 6 s each on 4 vCPUs (Intel Xeon), summing to 14 s.", "HSE06+SOC single point with band energies, 3 runs (15 atoms, 10 k-points, light settings): from 1.8 min (bands at 12 k-points) to 2.0 min (bands at 18 k-points) on 16 vCPUs, summing to 5.6 min.", "r²SCAN+SOC single point with band energies, 12 runs (15 atoms, 30 k-points): from 41 s (bands at 106 k-points) to 2.5 min (bands at 107 k-points) on 16 vCPUs (Intel Xeon), summing to 23 min.", "BoltzTraP2, band interpolation and Boltzmann transport, 3 runs (15 atoms, 19 bands): from 21 s (820 irreducible k-points) to 35 s (1,624 irreducible k-points) on 4 vCPUs, summing to 86 s.", "BoltzTraP2, band interpolation and search for valleys (15 atoms, 19 bands, 353 irreducible k-points): 4 s on 4 vCPUs (AMD EPYC).", "Together these used 9.0 vCPU-hours."]}}